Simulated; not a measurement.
{"formula": "Ba3Y2WO9", "space_group": "P-3m1", "property": "Seebeck coefficient against doping and temperature", "of": {"carriers": "electrons"}, "method": {"name": "Boltzmann equation at a constant relaxation time, on r²SCAN's bands with spin–orbit coupling", "program": "The DFT code and BoltzTraP2 26.3.1", "known_error": "In our only tests with gaps over 1 eV in r²SCAN, on three oxides and TiCoSb, whose gaps reach 2.2 eV, it fell short of all 14 measured coefficients, typically by a third."}, "notes": ["BoltzTraP2 interpolated the bands from 99 k-points that symmetry leaves distinct, and misses further points near the edges by about 1 meV.", "Each mass is that of one parabolic band with as many electrons and the same conductivity or Seebeck coefficient.", "The values without an axis are for grains of all orientations side by side.", "While one sign of carrier conducts, the coefficient depends on how the relaxation time changes with energy, and not on its length. The second set of values has scattering in proportion to the density of states, which in doped crystals missed measurements by more, nearly always falling short, and sometimes had the wrong sign.", "The highest power factor is sought among the dopings of 10¹⁷ to 10²¹ per cm³ that give the coefficient the carriers' own sign, and leave the Fermi level within 0.5 eV of the gap.", "Doping only moves the Fermi level in the static crystal's bands, which is crude at 10²¹ per cm³. Phonon drag and polarons are left out, and whether the crystal can be so doped or so heated isn't calculated.", "The remaining notes are on the crystal's structure and ground state.", "The gap in r²SCAN is typically 20 to 30% too narrow, by our tests."], "values": {"net_doping_per_cm3": [1e+18, 1e+19, 1e+20, 1e+21], "seebeck_coefficient_microvolt_per_K": {"300 K": [-590, -397, -242, -114], "600 K": [-736, -538, -343, -158], "900 K": [-776, -577, -379, -183]}, "seebeck_coefficient_with_scattering_by_density_of_states_microvolt_per_K": {"300 K": [-446, -252, -88, -52], "600 K": [-601, -404, -216, -87], "900 K": [-686, -488, -294, -129]}, "seebeck_coefficient_by_axis_microvolt_per_K": {"a": {"300 K": [-591, -398, -244, -117], "600 K": [-741, -543, -348, -164], "900 K": [-782, -583, -386, -190]}, "c": {"300 K": [-586, -394, -236, -103], "600 K": [-719, -521, -326, -137], "900 K": [-753, -554, -356, -157]}}, "conductivity_over_relaxation_time_1e18_per_ohm_m_s": {"300 K": [0.021, 0.21, 2.0, 17], "600 K": [0.016, 0.16, 1.6, 14], "900 K": [0.013, 0.13, 1.3, 12]}, "conductivity_over_relaxation_time_by_axis_1e18_per_ohm_m_s": {"a": {"300 K": [0.024, 0.23, 2.2, 20], "600 K": [0.019, 0.19, 1.8, 17], "900 K": [0.015, 0.15, 1.5, 14]}, "c": {"300 K": [0.016, 0.16, 1.5, 13], "600 K": [0.012, 0.12, 1.1, 9.5], "900 K": [0.0084, 0.084, 0.83, 7.1]}}, "fermi_level_above_the_conduction_band_bottom_eV": {"300 K": [-0.09, -0.03, 0.04, 0.13], "600 K": [-0.28, -0.16, -0.04, 0.1], "900 K": [-0.5, -0.32, -0.14, 0.06]}, "conductivity_mass_in_electron_masses": {"300 K": [1.3, 1.3, 1.4, 1.6], "600 K": [1.7, 1.7, 1.8, 2.0], "900 K": [2.2, 2.2, 2.2, 2.4]}, "seebeck_mass_in_electron_masses": {"300 K": [2.1, 2.2, 2.9, 4.2], "600 K": [3.3, 3.3, 3.3, 3.3], "900 K": [3.0, 3.0, 3.0, 2.8]}, "highest_power_factor_over_relaxation_time_1e10_W_per_m_K2_s": {"300 K": 24, "600 K": 36, "900 K": 39}, "doping_at_that_power_factor_per_cm3": {"300 K": 7e+20, "600 K": 8e+20, "900 K": 9e+20}, "seebeck_coefficient_at_that_power_factor_microvolt_per_K": {"300 K": -137, "600 K": -176, "900 K": -190}, "gap_of_these_bands_eV": 2.87}, "structure": {"cell": {"a": 6.041, "c": 7.373}, "sites": [["Ba", "1a", 0, 0, 0], ["Ba", "2d", "1/3", "2/3", 0.3137], ["Y", "2d", "1/3", "2/3", 0.8285], ["W", "1b", 0, 0, 0.5], ["O", "3e", 0.5, 0, 0], ["O", "6i", 0.1511, 0.8489, 0.6496]], "relaxed_in": "r²SCAN", "starting_structure": "a guess, made by putting other elements into another crystal's structure, and relaxing or resizing it with learned potentials"}, "ground_state": {"method": "r²SCAN", "program": "dft", "energy_above_hull_meV_per_atom": 0, "magnetic_order": "none"}, "notes_on_the_results": {"notes": ["The bands have a gap of 2.87 eV, against a gap of 2.94 eV without spin–orbit coupling.", "Within 0.3 eV of their bottom, the conduction bands have minima at Γ (one valley), at L (3 valleys, 0.09 eV higher) and at Γ (one valley, 0.14 eV higher). Valleys with a barrier of under 15 meV between them count as one."]}, "run_times": {"this_property": ["r²SCAN+SOC single point with band energies, 2 runs (15 atoms, 36 k-points): 11 s (bands at 24 k-points) and 28 s (bands at 107 k-points) on 16 vCPUs (AMD EPYC).", "BoltzTraP2, band interpolation and Boltzmann transport (15 atoms, 12 bands, 99 irreducible k-points): 6 s on 4 vCPUs (AMD EPYC).", "BoltzTraP2, band interpolation and search for valleys (15 atoms, 12 bands, 99 irreducible k-points): 2 s on 4 vCPUs (AMD EPYC).", "Together these used 11 vCPU-minutes."]}}